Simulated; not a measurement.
{"material": "amorphous Si₅₀Sr₂₇Al₂₃ oxide", "nominal_atomic_percent": {"Al": 8.8, "O": 61.76, "Si": 19.12, "Sr": 10.33}, "how_its_cells_were_made": "The learned potential PET-MAD-S 1.6 cooled 6 melts of about 99 atoms (starting temperature 3800 to 4300 K) at 83 to 95 K/ps, with its pressure corrected to DFT's, to 45% of their starting temperature, and then to 300 K in a few ps. VASP, in r²SCAN+rVV10 without spin, then relaxed each glass's atoms and volume at 0 K. Springs kept the hot anions from pairing. So fast a quench leaves more disorder than a real glass has, and the composition may really crystallise or unmix.", "cell": "Number 2 of 6. One cell's values scatter about the glass's.", "atoms_in_the_cell": {"Al": 10, "O": 63, "Si": 19, "Sr": 10}, "structure": {"method": "A learned potential's quench, last relaxed in r²SCAN+rVV10 by our DFT code.", "cubic_cell_side_angstrom": 11.274, "positions_angstrom": {"Al": [[5.88, 1.52, 9.99], [0.54, 5.06, 1.45], [8.13, 6.31, 11.24], [9.6, 7.3, 2.87], [11.01, 5.85, 10.19], [10.06, 1.45, 8.2], [6.98, 6.35, 8.4], [9.62, 9.94, 4.06], [2.78, 1.03, 9.11], [6.7, 6.09, 4.31]], "O": [[6.37, 9.49, 2.7], [0.8, 9.82, 5.95], [3.97, 9.27, 11.03], [8.77, 3.57, 2.76], [1.56, 1.81, 3.02], [3.47, 3.36, 4.11], [10.96, 7.12, 8.97], [5.94, 9.74, 6.23], [0.18, 9.9, 8.46], [4.33, 10.57, 3.28], [10.67, 11.17, 3.51], [6.38, 2.76, 6.62], [3.4, 2.96, 1.43], [6.49, 5.0, 5.63], [6.37, 7.36, 1.65], [2.26, 0.15, 7.64], [6.59, 0.33, 4.48], [1.54, 3.78, 5.92], [7.22, 0.44, 7.1], [9.34, 0.12, 9.0], [1.63, 4.48, 2.62], [0.74, 6.35, 0.27], [8.75, 7.36, 1.26], [9.01, 8.87, 8.86], [10.49, 5.7, 2.57], [6.05, 7.59, 7.57], [2.08, 2.56, 9.76], [5.95, 5.19, 3.01], [11.15, 0.83, 6.95], [3.83, 8.03, 6.28], [5.98, 4.89, 8.27], [8.98, 2.42, 7.22], [0.29, 3.61, 0.35], [6.94, 0.42, 1.9], [4.44, 1.47, 9.1], [7.17, 2.32, 9.11], [2.2, 11.14, 10.32], [8.65, 6.34, 7.84], [7.09, 5.04, 0.64], [0.64, 4.66, 9.24], [4.48, 5.79, 0.77], [2.07, 10.07, 1.37], [8.73, 8.88, 2.97], [8.58, 10.19, 5.43], [5.96, 7.55, 4.8], [8.47, 6.15, 3.84], [10.63, 9.79, 10.87], [2.52, 8.2, 3.96], [3.18, 5.79, 5.01], [10.21, 7.94, 6.64], [10.72, 8.34, 4.19], [9.0, 0.78, 0.49], [7.1, 6.98, 10.02], [6.66, 0.09, 10.53], [9.44, 5.35, 10.64], [5.14, 1.59, 2.79], [1.27, 7.2, 6.0], [4.14, 0.5, 0.66], [5.62, 2.54, 0.18], [10.71, 2.34, 9.54], [7.72, 9.55, 0.5], [4.12, 4.03, 6.61], [10.1, 4.31, 4.91]], "Si": [[2.48, 3.12, 2.8], [0.15, 8.33, 5.67], [10.06, 10.05, 9.41], [3.14, 10.58, 0.25], [5.46, 8.19, 6.19], [9.45, 4.78, 3.55], [0.83, 10.83, 7.29], [0.65, 3.25, 10.06], [9.64, 7.58, 8.12], [7.5, 8.61, 1.84], [7.12, 10.77, 5.79], [7.45, 1.98, 7.56], [2.99, 4.22, 5.42], [4.62, 1.89, 1.32], [7.66, 11.2, 0.54], [5.71, 4.24, 6.82], [5.83, 11.09, 3.04], [5.9, 5.75, 1.48], [2.77, 7.32, 5.24]], "Sr": [[11.08, 2.09, 4.75], [4.1, 4.21, 10.3], [6.12, 9.16, 9.69], [6.67, 2.87, 3.99], [1.35, 8.57, 10.5], [11.27, 0.39, 1.11], [8.61, 3.13, 0.15], [2.09, 10.68, 3.77], [4.17, 8.34, 2.22], [11.13, 5.13, 6.88]]}}, "density": {"method": "The volume that VASP's r²SCAN+rVV10 gave after the learned potential's quench.", "known_error": "It was 4% from the measured density (root mean square) in 45 oxide glasses and dense films.", "g_per_cm3": 3.11}, "thermal_conductivity": {"method": "Calculated by the harmonic theory of Allen and Feldman, in r²SCAN+rVV10 without spin, by our plane-wave PAW DFT code. That relaxed the cell's atoms again at its volume, to 0.003 eV/Å, and found its force constants by perturbation theory, at 500 eV and Γ. They were interpolated to 4×4×4 wavevectors, with the long-ranged forces of the Born charges. A mode's diffusivity sums its couplings to the others by the heat flux, and we gave that sum's delta function a Gaussian's standard deviation of 1.3 meV, which is four spacings of the lower half of the modes. The modes have Bose–Einstein statistics, and the structure is frozen at every temperature. Anharmonicity, the long free paths of sound waves, any electrons' heat and a film's interfaces are left out.", "known_error": "It usually reads low, and it failed its check on films. For about 55 bulk oxide glasses at room temperature, it gave a median 0.8 of the measured value, and 0.65 to 1.1 for eight in ten. About a quarter of those were measured as diffusivities, which we multiplied by our own heat capacities. For 19 oxide and nitride films the median was 0.8 too, but that range was 0.5 to 1.6, and it predicted the changes between one laboratory's films no better than assuming none. In–Zn and In–Ga–Zn oxides read 0.45 to 0.75, and no oxide of Hf or Zr could be checked. Other temperatures are nearly unchecked, and the cold values can be much lower still, as Si₃N₄'s was at 100 K.", "at_300_k_w_per_m_k": 0.732, "along_x_y_and_z_at_300_k_w_per_m_k": [0.697, 0.802, 0.698], "by_temperature_w_per_m_k": {"100 K": 0.384, "150 K": 0.52, "200 K": 0.614, "250 K": 0.682, "300 K": 0.732, "400 K": 0.801, "500 K": 0.843, "600 K": 0.871}}, "dielectric_response": {"method": "Perturbation theory in r²SCAN+rVV10 by our DFT code, on a shifted 2×2×2 mesh, with the ions' part from the harmonic modes at Γ. One soft mode can dominate that part in a cell.", "known_error": "These weren't themselves checked against measurements. In 356 oxide cells both constants were a median 2% above those of a method in VASP, whose static constant erred by about 25% against measured oxides. That one was 1.6 to 1.8 times too high for five of nine films with much La or Zr, and only 0.4 to 0.6 of the four highest measured constants, those of Nb₂O₅, SrTa₂O₆, LaLuO₃ and a bismuth borate.", "electronic_dielectric_constant": 2.54, "static_dielectric_constant": 7.48, "mean_born_charges_e": {"Al": 2.61, "O": -1.74, "Si": 3.11, "Sr": 2.43}}, "run_times": ["r²SCAN+rVV10 relaxation, perturbation theory with a field and Allen–Feldman sums in our DFT code (102 atoms): 503 s on 16 vCPUs (AMD EPYC)."]}